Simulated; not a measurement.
{"film": "Mo2N", "face": "β-Mo₂N(001)", "precursor": "Mo((CH3)3CN)2(N(CH3)2)2", "co_reactants": ["(CH3)2NNH2"], "abbreviations": {"tmm": "trimethylenemethane, C4H6"}, "about": "A calculated cycle of thermal atomic layer deposition (ALD), in growth on one face of the film itself, so it says nothing of nucleation on another material. Its values are calculated, and use a measurement only where they say so. The precursor and the process may never have been tried, and volatility wasn't calculated. * marks an adsorbed species, (g) a gas and (s) a solid. Formulas show which atoms are joined, and no multiple bonds.", "caveat": "In rev-vdW-DF2's tests of this slab with Cl, CO and an adatom, a finer k-mesh than the energies' moved an energy of adsorption by up to 0.03 eV (1.3%), a wider cell (where the site was the same) by 0.01 eV (0.4%), and more held layers by 0.01 eV (0.6%), where the percentages are of those energies' mean size. In rev-vdW-DF2 3.5% of the bulk crystal's phonon modes are imaginary, down to 125i cm⁻¹, so it may distort, though this slab didn't. By that functional's static energies this ending would take up more N wherever the film is stable, so a lone fragment here binds to a face that would probably be partly covered. Vibrations are taken on a rigid slab, so by the reduced mass the stretch of a bond to one of its N, other than H's, can be a quarter or more too low. The film is taken to be this form of the crystal, though it may grow in another, or be amorphous.", "series": ["Thermal ALD on β-Mo₂N(001) with (CH3)2NNH2, in which the metal's precursor changes", "Thermal ALD on β-Mo₂N(001) from Mo((CH3)3CN)2(N(CH3)2)2, in which the co-reactant changes", "Thermal ALD from Mo((CH3)3CN)2(N(CH3)2)2 and (CH3)2NNH2, in which the film or its face changes"], "conditions": "Mo((CH3)3CN)2(N(CH3)2)2 at 10 Pa for 2 s, then (CH3)2NNH2 at 100 Pa for 10 s, each followed by 5 s in vacuum.", "method": {"slab": "The slab was cut from the crystal at rev-vdW-DF2's lattice (a = 4.244, c = 7.987 Å), and is 10.3 Å thick, with its lowest 67% of atoms held and Mo and N outermost. In rev-vdW-DF2 it had the lowest surface energy of 12 endings with the film's own formula, of 8 low-index faces that aren't polar, each in its smallest cell.", "dft": "Plane-wave PAW DFT in our DFT code. Each adsorbed fragment and each step was calculated alone on a slab about 11 to 14 Å wide. Learned potentials proposed poses and paths, and rev-vdW-DF2 gave the structures and the adsorbates' harmonic vibrations. r²SCAN+rVV10, optB88-vdW and RPBE are single points on those. optB88-vdW is close kin to rev-vdW-DF2, so their agreement shows little. RPBE has no dispersion, and can leave a molecule unbound on those structures, which acts as a false barrier to its landing, so its kinetics means little for bulky precursors.", "network": "The steps were listed by rule: the loss of each ligand, the scissions of small fragments, chosen transfers of H and of ligands, and the ways to volatile products. A step outside that list may be faster. A metal complex or silane that any of our cycles doses is taken only in the pose in which it lands, even where a step makes it on the face. Some have a form that is lower by 0.2 to about 2 eV, so such a step can be far too slow. A larger ligand breaks down only by the one or two routes that a rough search with the learned potential PET-MAD found easiest, and takes H in one order. That choice matters: for one Ru precursor, adding other cycles' carbon fragments cut the growth 7 to 600 times, and the precursor's own deposition thousands of times. On a nitride the metal can also take one NH3, or a fragment of it, which may have fewer H as ligands leave. It keeps that while its other ligands leave in one assumed order. The metal and its N then join a nitride as at a kink, bare or with one adsorbed O, or in the further run with one halogen, and nitrides can grow in every run. No N bridges two adsorbed metal atoms, and the slab's own N can be bonded to, but leaves only by way of the solid. An amine or a hydrazine gives the metal N only by breaking on the face. For crowding, species with only N, H and the metal count as a co-reactant's, whichever reactant brought their N.", "rates": "Harmonic transition-state theory, on the adsorbates' own modes less a saddle's lowest, with those under 50 cm⁻¹ raised to that, and ideal gases with their full entropy. There's no tunnelling, and equivalent paths count once. Diffusion and a molecule's landing in its adsorbed state are assumed to have no barrier. An atom joins or leaves a solid, with no barrier, as a bare adatom. On a flat face a lone one usually lies well above the solid, so the last ligand may leave more easily at a real step or island. A metal atom can also do so with one of the face's O, as at a kink, and in a further run with one halogen. Either can give etching, which may or may not be real. Where DFT's layers of a compound film's own elements, or of Al or Zn, gather into islands, atoms also pass straight between those and the solids, which can speed etching as well as growth, though a step's values are a lone adatom's. Other atoms first have to leave theirs.", "simulation": "Our own mean-field rate equations, with 15 sites a nm² and nothing fitted to measurements, ran from the clean face for up to 100 cycles. Residues can go on building up for thousands, so even a growth that isn't marked as still changing may later fall, or stop. By-products never return, one with a metal, Si or B but no C or H leaves no faster than its vapour pressure in that functional allows (where it isn't also a reactant, and the calculated solids and 100 Pa of O2 can make it up; RPBE's is often many powers of ten above the others', and can give false etching), and the face keeps its structure. In a cycle, residues stay on top and block the face, and a solid that their chemical potentials favour is only noted. The precursor was also run by itself, on the steps that all its cycles on this face share, and once more with its metal's carbides, nitrides, oxides and phosphides free to grow and one atomic layer of the film within reach. Any carbon of its own can also become graphite, with no barrier, in a third such run, and in no other. In those three its own O, and its N except on a nitride, are crowded as its other fragments are. No other solid has a surface of its own, so the model can miss the growth of an oxide that ends a real window. The cycles ended sooner only where they repeated exactly, or were very slow to integrate. Any others are marked as still changing if their deposit varied by over 5% plus 0.005 atoms a nm² in the last 30, unless they swing. A swing's mean can depend on the time steps. The metal and each calculated compound of the film's two elements can grow, with no barrier to nucleation or to mixing, though a bare metal atom reaches a compound only through its pure solid, and one atomic layer of the earlier film can react in each cycle, or in the whole of a reactant's run by itself. Many windows rest on that depth. Bare foreign adatoms that are under 1e-20 a site name no solid, unless the face also holds islands of them, or bare carbon chains.", "crowding": "A fragment's binding weakens as in DFT's layers of it, or of one with the same two or more atoms other than H, and steeply beyond the densest, which a small cell can make too sharp for a large ligand. Any other, and NH3, is raised by the layer's spreading pressure times its van der Waals footprint, and if it's volatile by at most its binding. Any attraction in DFT's layers is left out, unless single atoms gather into islands. A gas with a calculated vapour pressure counts as volatile above 1e-4 Pa, a sharp switch that can itself start or stop the growth. Only this cycle's own layers lend their curves, so another cycle on this face may crowd the same fragment differently. A molecule that may lie on top of the layer takes almost no room, so one that evaporates slowly can pile up past a layer. A metal complex's saddle is raised as its reactants are, and any other by the mean of its two sides. There are no hydrogen bonds between unlike species, so NH3 and H2O are hindered too much. In 5678 of our rev-vdW-DF2 calculations of a fragment or a saddle in a layer of another, made after this rule was chosen, the mean rise was 0.52 eV, and 0.80 eV by this rule, whose mean error was 0.50 eV (77% of the rises' mean size). 40% of those layers were of O, CO, Cl or F, and 75% on pure metals. A full layer can jam, since a step's products need their whole size in it, which can give a false lack of growth. Growth can be very sensitive to those sizes: making one residue 7% smaller cut one cycle's a hundredfold, and giving fragments that differ only in H their own sizes, in place of one, moved some onsets by over 200 K, in several functionals alike. The model also assumes that H crowds only H, that bare metal atoms crowd only each other, that a co-reactant's own O, N, halogen, Si, B, Al or Zn species crowd only each other (but for O beside a halide or oxide precursor), and that all the rest crowd each other. In DFT's layers those groups do crowd each other. The assumption stands in for a real layer's defects and for reactions on top of it, so the groups' amounts can add up to more than a real face holds. One further run has a single group. Where a layer was calculated in two cells, and its lone fragment binds more strongly in the wider one than in the narrower, that gain is left out, as is any smaller repulsion."}, "checks_against_measurements": ["This model missed our pass mark against published processes (70% of each outcome right, and temperatures within 50 K, better than guessing their median and 75% in order). So did an earlier version, whose cases guided its changes. It ran at its own doses, on flat faces, and is fitted to no case, but wasn't built blind to any. Growth counted, self-limited or not, at any temperature that the paper tried, unless one foreign solid stayed favoured. The figures are rev-vdW-DF2's. Its new cases are too few for a pass. Of 6 processes that grew the metal, it grew it in 3, but all of those are just old cases with one more dose. In 6 that grew an oxide or a nitride, it grew no metal, but nothing else either. For 7 precursors, its temperatures of decomposition were a mean 219 K from the published ones (42% of the absolute temperature; +162 K with its sign), or 120 K (23%; +40 K) if their carbon can become graphite, against 85 K for guessing their median. Many of the published ones are only upper bounds, and one is disputed. On the old cases, which are no test of the changes, it grew the metal in 19 of the 24 that did (RPBE in 4, and rev-vdW-DF2 in 2 if every adsorbate crowds every other), and wrongly in 3 of the 11 that didn't. It was off by 78 K (16%; +58 K) in 18 lowest reported temperatures of growth, against 47 K for guessing, and by 267 K (50%; +255 K) in 8 of decomposition, or 126 K (24%; +37 K) with graphite, against 86 K. Temperatures outside 50 to 650 °C count as those ends, and without graphite 9 of the 15 precursors didn't decompose below 650 °C. Most of the processes that grew the metal burn the ligands of Ru, Rh or Ir, and none confirms the model's growth from a chloride, or of a silicide or an aluminide.", "The model also missed our pass mark on published processes for Co, Cu, Ni, Pt, W and four nitrides, with no silicide or aluminide among them. They were listed beforehand, but the model was then changed after runs on closely related cycles, and a few weren't calculated. In rev-vdW-DF2 it grew the metal in 13 of 15 that did (7 if every adsorbate crowds every other, and 4 in RPBE), though two of those were only a Cu precursor's own decomposition. The count stayed at 13 until more of nitrogen's steps were added, which made it 14, but that came after these results had been seen, so the gain is no test. It grew the metal in just 2 of 12 more that had been set aside as poorer tests. It grew a conducting nitride in 2 of 10 that did, and only from 450 °C. Of 28 that gave an oxide, another nitride or nothing, it wrongly grew the conductor in 11 (4 with that crowding), and nothing in 14. With O₂ or O₃ as the only co-reactant, all 12 processes of Co, Cu, Ni and W really gave oxides, but it gave the metal in 7. It was off by a mean 122 K (23% of the absolute temperature; +89 K with its sign) in 11 lowest reported temperatures of growth, most of all on the nitrides, against 79 K for guessing their median. In 11 temperatures of decomposition, many only bounds and none on Cu or Ni, it was off by 264 K (51%; +264 K), or 135 K (26%; +84 K) with graphite, against 66 K. Those figures count as 650 °C the 2 that didn't grow below that, and the 7 that didn't decompose (1 with graphite).", "Against the tabulated enthalpies of 26 whole reactions of 12 precursors (halides, carbonyls and RuO₄), for each molecule of precursor, the mean absolute error was 1.57 eV (47% of the mean size) in rev-vdW-DF2, 1.59 (47%) in r²SCAN+rVV10, 1.94 (57%) in optB88-vdW and 1.76 (52%) in RPBE. Every one was too far uphill in every method, so the methods' spread doesn't show this error. VASP repeated three of them in all but RPBE, and was a further 0.05 to 0.36 eV uphill (2% to 13% of the error). In rev-vdW-DF2, 93 differences between them of over 0.3 eV (5.1 on average) were 15% off, and 95% had the right sign. So rev-vdW-DF2 missed our pass mark (0.5 eV and 15%). For 3 that burn two precursors' ligands, the mean absolute error was 5.53 eV (8.9% of the mean size) in rev-vdW-DF2, 4.46 (7.1%) in r²SCAN+rVV10, 5.67 (9.1%) in optB88-vdW and 4.88 (7.8%) in RPBE. So rev-vdW-DF2 missed our pass mark (the same).", "Against 15 barriers of small molecules on Ru, Rh, Ir and NiAl, derived from measurements (three are those of functionals that match molecular beams, one of them RPBE), the mean absolute error was 0.41 eV (46% of the mean size) in rev-vdW-DF2, 0.50 (55%) in r²SCAN+rVV10, 0.35 (39%) in optB88-vdW and 0.16 (18%) in RPBE. On average rev-vdW-DF2 put the 7 from the gas 0.56 eV (77%) too low, the 5 splittings on the surface 0.29 eV (31%) too low and the 3 recombinations 0.28 eV (22%) too high. In rev-vdW-DF2, 29 differences between them of over 0.2 eV (0.87 on average) were 58% off, and 86% had the right sign. So rev-vdW-DF2 missed our pass mark (0.2 eV and 25%, with differences under 50% off and 85% right in sign). RPBE met it. Trends between faces are barely tested. No measured case had a halogen, a precursor or a large ligand, or was on Mo or a silicide.", "Against 9 binding energies of H, O and small molecules on Ru, Rh and Ir, derived from measurements, the mean absolute error was 0.33 eV (29% of the mean size) in rev-vdW-DF2, 0.49 (43%) in r²SCAN+rVV10, 0.33 (29%) in optB88-vdW and 0.29 (25%) in RPBE. In rev-vdW-DF2, all of them were too strong. RPBE's error is mostly that of NH₃ and two alkanes, which it binds too weakly or not at all. In rev-vdW-DF2, 7 differences between them of over 0.2 eV (0.61 on average) were 25% off, and 100% had the right sign. So rev-vdW-DF2 missed our pass mark (0.2 eV and 25%, with differences under 50% off and 85% right in sign). Trends between faces are barely tested. No measured case had a halogen, a precursor or a large ligand, or was on Mo or a compound."], "this_network": {"fragments": 124, "steps": {"with a saddle": 233, "with no saddle on their lowest proposed path": 5, "with an estimated top": 9, "left out for want of a value": 1}, "layers": 14, "left_out": ["Mo((CH3)3CN)2(N(CH3)2)(NH3)* → Mo((CH3)3CN)2(HN(CH3)2)(NH2)*"]}, "how_steps_are_given": "Each functional's list is the reaction energy and the barrier (electronic, in eV), and log10 of the rate constant per second at 200, 300 and 400 °C. All are for the bare face, and count from reactants that lie apart, so crowding changes them. A rate is the constant times each reactant's coverage, and a landing's is for one site at its dose's pressure. The bonds and the prefactor are rev-vdW-DF2's, and the prefactor goes with the electronic barrier at 300 °C. The lists of fastest steps rank only scissions, chosen transfers and desorption, and not additions or most other reverse steps, which may be faster.", "cycle": {"simulation": "rev-vdW-DF2's at 400 °C", "outcome": "no growth of Mo2N, with solid C favoured", "route": "A closed route for one unit of film, which doesn't run at any useful rate. It's pieced together from the commonest steps in any of that simulation's cycles, with a preference for taking up a co-reactant and for ordinary by-products.", "net": {"reaction": "2 Mo((CH3)3CN)2(N(CH3)2)2(g) + 29/2 (CH3)2NNH2(g) → Mo2N(s) + 36 CH2NH(g) + 17 CH4(g)", "electronic energy, and free energy at 200, 300 and 400 °C with each gas at 1 bar, in eV": {"rev-vdW-DF2": [16.1, -15.53, -21.32, -27.03], "r²SCAN+rVV10": [18.11, -13.52, -19.31, -25.02], "optB88-vdW": [14.87, -16.76, -22.55, -28.26], "RPBE": [6.13, -25.5, -31.29, -37.0]}, "agreement": "The functionals agree on the sign at 300 °C, where they differ by up to 11.98 eV, or 51% of its mean size."}, "doses": [{"dose": "Mo((CH3)3CN)2(N(CH3)2)2", "sum": "2 Mo((CH3)3CN)2(N(CH3)2)2(g) + 29/4 CH3NC* → Mo2N(s) + 57/4 CH2NH(g) + 39/4 CH4(g) + 4 C2* + 13/2 C*", "steps": [{"step": "Mo((CH3)3CN)2(N(CH3)2)2(g) → Mo((CH3)3CN)2(N(CH3)2)2*", "times": "2", "rev-vdW-DF2": [-5.46, 0.0, 3.7, 3.6, 3.6], "r²SCAN+rVV10": [-6.24, 0.0, 3.7, 3.6, 3.6], "optB88-vdW": [-5.58, 0.0, 3.7, 3.6, 3.6], "RPBE": [-0.86, 0.0, 0.8, -0.7, -1.7]}, {"step": "Mo((CH3)3CN)2(N(CH3)2)2* → Mo((CH3)3CN)2(N(CH3)2)* + N(CH3)2*", "times": "2", "rev-vdW-DF2": [-0.13, 0.8, 5.7, 7.1, 8.1], "r²SCAN+rVV10": [-0.08, 0.83, 5.4, 6.8, 7.9], "optB88-vdW": [-0.1, 0.78, 5.9, 7.3, 8.2], "RPBE": [-0.64, 0.58, 8.0, 9.0, 9.7], "bonds_at_the_saddle": "Mo–N 3.65 Å", "log10_prefactor": 14.1}, {"step": "Mo((CH3)3CN)2(N(CH3)2)* → Mo((CH3)3CN)2* + N(CH3)2*", "times": "2", "rev-vdW-DF2": [-0.1, 0.7, 6.7, 7.9, 8.8], "r²SCAN+rVV10": [-0.11, 0.75, 6.2, 7.6, 8.5], "optB88-vdW": [-0.06, 0.66, 7.1, 8.3, 9.1], "RPBE": [-0.28, 0.59, 7.9, 8.9, 9.6], "bonds_at_the_saddle": "Mo–N 3.39 Å", "log10_prefactor": 14.1}, {"step": "Mo((CH3)3CN)2* → Mo(CH3C(CH2)(CH3)N)((CH3)3CN)* + H*", "times": "2", "rev-vdW-DF2": [0.0, 0.84, 5.1, 6.4, 7.4], "r²SCAN+rVV10": [0.04, 0.93, 4.2, 5.6, 6.7], "optB88-vdW": [0.06, 0.9, 4.5, 5.9, 6.9], "RPBE": [0.2, 1.0, 3.5, 5.1, 6.2], "bonds_at_the_saddle": "C–H 1.61 Å", "log10_prefactor": 13.8}, {"step": "Mo(CH3C(CH2)(CH3)N)((CH3)3CN)* → Mo((CH3)3CN)* + CH3C(CH2)(CH3)N*", "times": "2", "rev-vdW-DF2": [1.12, 1.52, -2.9, -0.2, 1.8], "r²SCAN+rVV10": [1.35, 1.64, -4.2, -1.2, 1.0], "optB88-vdW": [1.19, 1.55, -3.2, -0.4, 1.6], "RPBE": [1.27, 1.7, -4.9, -1.7, 0.5], "bonds_at_the_saddle": "Mo–N 2.79 Å", "log10_prefactor": 13.2}, {"step": "Mo((CH3)3CN)* → Mo(CH3C(CH2)(CH3)N)* + H*", "times": "2", "rev-vdW-DF2": [0.04, 0.85, 4.7, 6.0, 7.0], "r²SCAN+rVV10": [0.05, 0.92, 3.9, 5.4, 6.4], "optB88-vdW": [0.1, 0.91, 4.1, 5.5, 6.5], "RPBE": [0.31, 1.07, 2.4, 4.1, 5.3], "bonds_at_the_saddle": "C–H 1.60 Å", "log10_prefactor": 13.5}, {"step": "Mo(CH3C(CH2)(CH3)N)* → Mo* + CH3C(CH2)(CH3)N*", "times": "2", "rev-vdW-DF2": [0.23, 1.02, 2.3, 4.2, 5.5], "r²SCAN+rVV10": [0.43, 1.08, 1.6, 3.7, 5.1], "optB88-vdW": [0.26, 0.96, 2.9, 4.7, 5.9], "RPBE": [0.43, 0.86, 3.9, 5.5, 6.7], "bonds_at_the_saddle": "Mo–N 2.79 Å", "log10_prefactor": 13.1}, {"step": "CH3C(CH2)(CH3)N* → CH3C(CH2)CH3* + N*", "times": "4", "rev-vdW-DF2": [-0.37, 0.82, 5.5, 7.0, 8.1], "r²SCAN+rVV10": [-0.46, 0.89, 4.8, 6.5, 7.6], "optB88-vdW": [-0.38, 0.78, 6.0, 7.4, 8.4], "RPBE": [-0.25, 0.74, 6.4, 7.7, 8.7], "bonds_at_the_saddle": "C–N 2.22 Å", "log10_prefactor": 14.3}, {"step": "CH3C(CH2)CH3* → CH3C(CH2)CH2* + H*", "times": "4", "rev-vdW-DF2": [-0.39, 0.4, 9.5, 10.1, 10.4], "r²SCAN+rVV10": [-0.35, 0.46, 8.9, 9.5, 10.0], "optB88-vdW": [-0.34, 0.46, 8.9, 9.5, 10.0], "RPBE": [-0.27, 0.54, 8.1, 8.8, 9.4], "bonds_at_the_saddle": "C–H 1.56 Å", "log10_prefactor": 13.6}, {"step": "CH3C(CH2)CH2* → tmm* + H*", "times": "4", "rev-vdW-DF2": [-0.58, 0.27, 11.2, 11.5, 11.6], "r²SCAN+rVV10": [-0.53, 0.35, 10.4, 10.8, 11.1], "optB88-vdW": [-0.45, 0.4, 9.9, 10.4, 10.7], "RPBE": [-0.26, 0.57, 8.1, 8.9, 9.5], "bonds_at_the_saddle": "C–H 1.56 Å", "log10_prefactor": 13.9}, {"step": "tmm* → CH2C(CH)CH2* + H*", "times": "4", "rev-vdW-DF2": [-0.02, 0.61, 7.6, 8.5, 9.2], "r²SCAN+rVV10": [0.01, 0.62, 7.5, 8.4, 9.1], "optB88-vdW": [0.08, 0.67, 7.0, 8.0, 8.7], "RPBE": [0.07, 0.67, 7.0, 8.0, 8.7], "bonds_at_the_saddle": "C–H 1.66 Å", "log10_prefactor": 13.9}, {"step": "CH2C(CH)CH2* → CH2C(C)CH2* + H*", "times": "4", "rev-vdW-DF2": [-0.18, 0.19, 11.7, 11.9, 12.1], "r²SCAN+rVV10": [-0.1, 0.2, 11.6, 11.9, 12.1], "optB88-vdW": [-0.09, 0.25, 11.1, 11.5, 11.7], "RPBE": [-0.14, 0.21, 11.6, 11.8, 12.0], "bonds_at_the_saddle": "C–H 1.56 Å", "log10_prefactor": 13.6}, {"step": "CH2C(C)CH2* → CH2CC* + CH2*", "times": "4", "rev-vdW-DF2": [0.3, 1.59, -2.7, 0.2, 2.2], "r²SCAN+rVV10": [0.28, 1.64, -3.1, -0.2, 1.9], "optB88-vdW": [0.38, 1.58, -2.6, 0.3, 2.3], "RPBE": [0.46, 1.7, -3.8, -0.7, 1.4], "bonds_at_the_saddle": "C–C 2.20 Å", "log10_prefactor": 14.2}, {"step": "N(CH3)2* → CH3NCH2* + H*", "times": "4", "rev-vdW-DF2": [-0.66, 0.49, 8.9, 9.6, 10.0], "r²SCAN+rVV10": [-0.59, 0.54, 8.4, 9.1, 9.7], "optB88-vdW": [-0.51, 0.58, 8.0, 8.8, 9.3], "RPBE": [-0.36, 0.7, 6.7, 7.7, 8.4], "bonds_at_the_saddle": "C–H 1.48 Å", "log10_prefactor": 13.9}, {"step": "CH3NCH2* → CH3NCH* + H*", "times": "4", "rev-vdW-DF2": [-0.07, 0.37, 10.1, 10.6, 11.0], "r²SCAN+rVV10": [-0.01, 0.39, 9.8, 10.4, 10.8], "optB88-vdW": [-0.01, 0.38, 9.9, 10.5, 10.9], "RPBE": [0.0, 0.38, 9.9, 10.5, 10.9], "bonds_at_the_saddle": "C–H 1.74 Å", "log10_prefactor": 13.9}, {"step": "CH3NCH* → CH3NC* + H*", "times": "4", "rev-vdW-DF2": [0.0, 0.5, 9.0, 9.7, 10.3], "r²SCAN+rVV10": [0.07, 0.52, 8.8, 9.6, 10.2], "optB88-vdW": [0.11, 0.57, 8.2, 9.1, 9.8], "RPBE": [0.01, 0.49, 9.1, 9.8, 10.4], "bonds_at_the_saddle": "C–H 1.54 Å", "log10_prefactor": 14.2}, {"step": "CH2CC* → CH2C* + C*", "times": "4", "rev-vdW-DF2": [-0.71, 1.71, -3.6, -0.5, 1.7], "r²SCAN+rVV10": [-0.67, 1.85, -5.1, -1.7, 0.7], "optB88-vdW": [-0.64, 1.69, -3.4, -0.3, 1.9], "RPBE": [-0.61, 1.57, -2.1, 0.8, 2.8], "bonds_at_the_saddle": "C–C 2.05 Å", "log10_prefactor": 14.6}, {"step": "CH3NC* → CN* + CH3*", "times": "45/4", "rev-vdW-DF2": [-0.23, 1.33, -0.1, 2.2, 3.9], "r²SCAN+rVV10": [-0.41, 1.33, -0.1, 2.2, 3.9], "optB88-vdW": [-0.26, 1.29, 0.3, 2.5, 4.1], "RPBE": [-0.08, 1.48, -1.6, 0.9, 2.8], "bonds_at_the_saddle": "N–C 1.95 Å", "log10_prefactor": 13.9}, {"step": "CH2C* → CHC* + H*", "times": "4", "rev-vdW-DF2": [0.39, 0.77, 6.1, 7.4, 8.2], "r²SCAN+rVV10": [0.47, 0.79, 5.9, 7.2, 8.1], "optB88-vdW": [0.46, 0.8, 5.8, 7.1, 8.0], "RPBE": [0.58, 0.9, 4.7, 6.2, 7.3], "bonds_at_the_saddle": "C–H 1.72 Å", "log10_prefactor": 14.1}, {"step": "CHC* → C2* + H*", "times": "4", "rev-vdW-DF2": [0.12, 1.06, 2.6, 4.4, 5.7], "r²SCAN+rVV10": [0.04, 1.01, 3.1, 4.8, 6.0], "optB88-vdW": [0.14, 1.07, 2.5, 4.3, 5.6], "RPBE": [0.23, 1.14, 1.7, 3.7, 5.1], "bonds_at_the_saddle": "C–H 1.62 Å", "log10_prefactor": 13.7}, {"step": "CH3* → CH2* + H*", "times": "3/2", "rev-vdW-DF2": [-0.22, 0.64, 7.4, 8.4, 9.1], "r²SCAN+rVV10": [-0.15, 0.72, 6.7, 7.8, 8.6], "optB88-vdW": [-0.08, 0.7, 6.9, 8.0, 8.7], "RPBE": [0.0, 0.76, 6.2, 7.4, 8.3], "bonds_at_the_saddle": "C–H 1.70 Å", "log10_prefactor": 14.1}, {"step": "CH2* → CH* + H*", "times": "11/2", "rev-vdW-DF2": [-0.59, 0.08, 12.5, 12.6, 12.6], "r²SCAN+rVV10": [-0.54, 0.08, 12.5, 12.6, 12.6], "optB88-vdW": [-0.54, 0.1, 12.3, 12.4, 12.5], "RPBE": [-0.53, 0.08, 12.5, 12.5, 12.6], "bonds_at_the_saddle": "C–H 1.48 Å", "log10_prefactor": 13.3}, {"step": "CH* → C* + H*", "times": "11/2", "rev-vdW-DF2": [-0.25, 0.51, 8.4, 9.2, 9.8], "r²SCAN+rVV10": [-0.2, 0.53, 8.3, 9.1, 9.7], "optB88-vdW": [-0.16, 0.57, 7.8, 8.7, 9.3], "RPBE": [-0.09, 0.61, 7.4, 8.4, 9.1], "bonds_at_the_saddle": "C–H 1.51 Å", "log10_prefactor": 13.8}, {"step": "CH3* + H* → CH4*", "times": "39/4", "rev-vdW-DF2": [0.08, 0.82, 3.8, 5.5, 6.7], "r²SCAN+rVV10": [0.05, 0.86, 3.4, 5.2, 6.4], "optB88-vdW": [-0.02, 0.79, 4.2, 5.8, 6.9], "RPBE": [-0.25, 0.66, 5.6, 7.0, 7.9], "bonds_at_the_saddle": "C–H 1.53 Å", "log10_prefactor": 12.7}, {"step": "CH4* → CH4(g)", "times": "39/4", "rev-vdW-DF2": [0.21, 0.21, 11.5, 11.8, 11.9], "r²SCAN+rVV10": [0.29, 0.29, 10.6, 11.0, 11.2], "optB88-vdW": [0.24, 0.24, 11.3, 11.5, 11.7], "RPBE": [-0.19, 0.0, 13.0, 13.1, 13.1], "log10_prefactor": 13.6}, {"step": "C* + N* → CN*", "times": "3", "rev-vdW-DF2": [0.98, 2.93, -18.0, -12.6, -8.7], "r²SCAN+rVV10": [0.88, 2.88, -17.5, -12.2, -8.4], "optB88-vdW": [0.94, 2.86, -17.3, -12.0, -8.3], "RPBE": [0.84, 2.73, -15.9, -10.8, -7.3], "bonds_at_the_saddle": "C–N 1.86 Å", "log10_prefactor": 13.2}, {"step": "CN* + H* → CNH*", "times": "57/4", "rev-vdW-DF2": [0.26, 1.1, 1.0, 3.1, 4.6], "r²SCAN+rVV10": [0.29, 1.13, 0.6, 2.8, 4.3], "optB88-vdW": [0.24, 1.07, 1.3, 3.3, 4.8], "RPBE": [0.19, 1.04, 1.6, 3.6, 5.0], "bonds_at_the_saddle": "N–H 1.50 Å", "log10_prefactor": 12.8}, {"step": "CNH* + H* → CHNH*", "times": "57/4", "rev-vdW-DF2": [-0.05, 0.53, 6.8, 7.9, 8.6], "r²SCAN+rVV10": [-0.1, 0.48, 7.4, 8.3, 9.0], "optB88-vdW": [-0.16, 0.49, 7.3, 8.2, 8.9], "RPBE": [-0.12, 0.49, 7.2, 8.2, 8.9], "bonds_at_the_saddle": "C–H 1.55 Å", "log10_prefactor": 12.5}, {"step": "CHNH* + H* → CH2NH*", "times": "57/4", "rev-vdW-DF2": [0.03, 0.43, 7.6, 8.5, 9.1], "r²SCAN+rVV10": [-0.03, 0.4, 7.9, 8.7, 9.3], "optB88-vdW": [-0.03, 0.39, 8.0, 8.8, 9.4], "RPBE": [-0.04, 0.37, 8.2, 9.0, 9.5], "bonds_at_the_saddle": "C–H 1.75 Å", "log10_prefactor": 12.2}, {"step": "CH2NH* → CH2NH(g)", "times": "57/4", "rev-vdW-DF2": [2.53, 2.53, -8.9, -4.2, -1.0], "r²SCAN+rVV10": [2.71, 2.71, -10.8, -5.8, -2.4], "optB88-vdW": [2.45, 2.45, -8.0, -3.5, -0.4], "RPBE": [1.49, 1.49, 2.2, 4.9, 6.8], "log10_prefactor": 18.0}, {"step": "Mo* → Mo(s)", "times": "2", "reaction_energy_eV": {"rev-vdW-DF2": -2.04, "r²SCAN+rVV10": -2.27, "optB88-vdW": -1.96, "RPBE": -2.14}}, {"step": "2 Mo(s) + N* → Mo2N(s)", "reaction_energy_eV": {"rev-vdW-DF2": 0.17, "r²SCAN+rVV10": 0.2, "optB88-vdW": 0.15, "RPBE": 0.36}}]}, {"dose": "(CH3)2NNH2", "sum": "29/2 (CH3)2NNH2(g) + 4 C2* + 13/2 C* → 87/4 CH2NH(g) + 29/4 CH3NC* + 29/4 CH4(g)", "steps": [{"step": "(CH3)2NNH2(g) → (CH3)2NNH2*", "times": "29/2", "rev-vdW-DF2": [-1.85, 0.0, 5.0, 5.0, 4.9], "r²SCAN+rVV10": [-2.02, 0.0, 5.0, 5.0, 4.9], "optB88-vdW": [-1.9, 0.0, 5.0, 5.0, 4.9], "RPBE": [-0.53, 0.0, 4.7, 4.0, 3.5]}, {"step": "(CH3)2NNH2* → N(CH3)2* + NH2*", "times": "29/2", "rev-vdW-DF2": [-1.8, 0.19, 11.6, 11.9, 12.1], "r²SCAN+rVV10": [-1.93, 0.26, 10.9, 11.3, 11.6], "optB88-vdW": [-1.86, 0.17, 11.9, 12.1, 12.3], "RPBE": [-1.76, 0.2, 11.5, 11.8, 12.0], "bonds_at_the_saddle": "N–N 1.78 Å", "log10_prefactor": 13.6}, {"step": "N(CH3)2* → CH3NCH2* + H*", "times": "29/2", "values": "as above"}, {"step": "CH3NCH2* → CH3NCH* + H*", "times": "29/2", "values": "as above"}, {"step": "CH3NCH* → CH3NC* + H*", "times": "29/2", "values": "as above"}, {"step": "CH3NC* → CN* + CH3*", "times": "29/4", "values": "as above"}, {"step": "C2* → 2 C*", "times": "4", "rev-vdW-DF2": [-1.55, 1.86, -6.5, -3.1, -0.7], "r²SCAN+rVV10": [-1.43, 1.97, -7.6, -4.0, -1.5], "optB88-vdW": [-1.42, 1.95, -7.4, -3.9, -1.4], "RPBE": [-1.42, 1.85, -6.4, -3.0, -0.6], "bonds_at_the_saddle": "C–C 1.93 Å", "log10_prefactor": 13.3}, {"step": "NH2* + C* → CNH2*", "times": "29/2", "rev-vdW-DF2": [0.89, 1.48, -2.3, 0.5, 2.4], "r²SCAN+rVV10": [0.96, 1.55, -3.0, -0.1, 1.8], "optB88-vdW": [0.92, 1.49, -2.4, 0.3, 2.2], "RPBE": [0.81, 1.37, -1.2, 1.4, 3.1], "bonds_at_the_saddle": "C–N 2.00 Å", "log10_prefactor": 13.4}, {"step": "CNH2* → CNH* + H*", "times": "29/2", "rev-vdW-DF2": [0.0, 1.33, 1.0, 3.2, 4.8], "r²SCAN+rVV10": [0.02, 1.36, 0.7, 3.0, 4.5], "optB88-vdW": [0.04, 1.33, 1.0, 3.2, 4.8], "RPBE": [0.13, 1.29, 1.4, 3.6, 5.0], "bonds_at_the_saddle": "N–H 1.52 Å", "log10_prefactor": 14.9}, {"step": "CN* + H* → CNH*", "times": "29/4", "values": "as above"}, {"step": "CNH* + H* → CHNH*", "times": "87/4", "values": "as above"}, {"step": "CHNH* + H* → CH2NH*", "times": "87/4", "values": "as above"}, {"step": "CH2NH* → CH2NH(g)", "times": "87/4", "values": "as above"}, {"step": "CH3* + H* → CH4*", "times": "29/4", "values": "as above"}, {"step": "CH4* → CH4(g)", "times": "29/4", "values": "as above"}]}]}, "competing_reactions": {"fastest_steps_of_each_reactant_and_ligand": {"Mo((CH3)3CN)2(N(CH3)2)2*": [{"step": "Mo((CH3)3CN)2(N(CH3)2)2* → Mo((CH3)3CN)2(N(CH3)2)* + N(CH3)2*", "values": "as above"}, {"step": "Mo((CH3)3CN)2(N(CH3)2)2* → Mo(CH3C(CH2)(CH3)N)((CH3)3CN)(N(CH3)2)2* + H*", "rev-vdW-DF2": [-0.19, 0.73, 5.7, 6.8, 7.6], "r²SCAN+rVV10": [-0.18, 0.77, 5.2, 6.4, 7.2], "optB88-vdW": [-0.13, 0.82, 4.8, 6.0, 6.9], "RPBE": [0.02, 0.96, 3.2, 4.7, 5.8], "bonds_at_the_saddle": "C–H 1.55 Å", "log10_prefactor": 13.2}, {"step": "Mo((CH3)3CN)2(N(CH3)2)2* → Mo((CH3)3CN)2(CH3NCH2)(N(CH3)2)* + H*", "rev-vdW-DF2": [-0.1, 0.81, 5.5, 6.7, 7.6], "r²SCAN+rVV10": [-0.1, 0.85, 5.0, 6.4, 7.3], "optB88-vdW": [-0.02, 0.89, 4.6, 6.0, 7.0], "RPBE": [0.1, 0.98, 3.6, 5.2, 6.3], "bonds_at_the_saddle": "C–H 1.64 Å", "log10_prefactor": 13.8}, {"step": "Mo((CH3)3CN)2(N(CH3)2)2* → Mo((CH3)3CN)2(N(CH3)2)2(g)", "rev-vdW-DF2": [5.46, 5.46, -33.1, -23.0, -15.9], "r²SCAN+rVV10": [6.24, 6.24, -41.4, -29.8, -21.8], "optB88-vdW": [5.58, 5.58, -34.4, -24.1, -16.9], "RPBE": [0.86, 0.86, 13.0, 13.1, 13.1], "log10_prefactor": 25.0}], "(CH3)2NNH2*": [{"step": "(CH3)2NNH2* → N(CH3)2* + NH2*", "values": "as above"}, {"step": "(CH3)2NNH2* → CH3N(CH2)NH2* + H*", "rev-vdW-DF2": [-0.49, 0.63, 7.2, 8.1, 8.7], "r²SCAN+rVV10": [-0.49, 0.68, 6.7, 7.7, 8.4], "optB88-vdW": [-0.43, 0.72, 6.3, 7.3, 8.1], "RPBE": [-0.3, 0.8, 5.4, 6.6, 7.5], "bonds_at_the_saddle": "C–H 1.46 Å", "log10_prefactor": 13.7}, {"step": "(CH3)2NNH2* → (CH3)2NNH2(g)", "rev-vdW-DF2": [1.85, 1.85, -0.8, 2.4, 4.7], "r²SCAN+rVV10": [2.02, 2.02, -2.6, 0.9, 3.4], "optB88-vdW": [1.9, 1.9, -1.2, 2.1, 4.4], "RPBE": [0.53, 0.53, 13.0, 13.1, 13.1], "log10_prefactor": 18.7}], "(CH3)3CN*": [{"step": "(CH3)3CN* → CH3C(CH2)(CH3)N* + H*", "rev-vdW-DF2": [-0.08, 0.8, 5.5, 6.8, 7.7], "r²SCAN+rVV10": [-0.05, 0.85, 5.0, 6.3, 7.3], "optB88-vdW": [0.02, 0.88, 4.7, 6.1, 7.1], "RPBE": [0.13, 0.95, 3.9, 5.4, 6.5], "bonds_at_the_saddle": "C–H 1.50 Å", "log10_prefactor": 13.8}], "N(CH3)2*": [{"step": "N(CH3)2* → CH3NCH2* + H*", "values": "as above"}]}, "the_precursor_alone": {"about": "One dose and purge of the precursor on the clean face at 400 °C, in rev-vdW-DF2's simulation.", "gases_given_off_less_taken_up_per_nm2": {"H2(g)": 16, "CH3C(CH2)CH3(g)": 5.2, "HCN(g)": 5.2, "Mo((CH3)3CN)2(N(CH3)2)2(g)": -2.6}, "left_on_each_nm2": {"N*": 5.6, "C*": 5.2, "CN*": 0.071}, "one_of_its_routes": "Mo((CH3)3CN)2(N(CH3)2)2(g) → 1/2 Mo2N(s) + 2 CH3C(CH2)CH3(g) + 2 HCN(g) + 6 H2(g) + 2 C* + 3/2 N*", "steps": [{"step": "Mo((CH3)3CN)2(N(CH3)2)2(g) → Mo((CH3)3CN)2(N(CH3)2)2*", "values": "as above"}, {"step": "Mo((CH3)3CN)2(N(CH3)2)2* → Mo((CH3)3CN)2(N(CH3)2)* + N(CH3)2*", "values": "as above"}, {"step": "Mo((CH3)3CN)2(N(CH3)2)* → Mo((CH3)3CN)2* + N(CH3)2*", "values": "as above"}, {"step": "Mo((CH3)3CN)2* → Mo(CH3C(CH2)(CH3)N)((CH3)3CN)* + H*", "values": "as above"}, {"step": "Mo(CH3C(CH2)(CH3)N)((CH3)3CN)* → Mo((CH3)3CN)* + CH3C(CH2)(CH3)N*", "values": "as above"}, {"step": "Mo((CH3)3CN)* → Mo(CH3C(CH2)(CH3)N)* + H*", "values": "as above"}, {"step": "Mo(CH3C(CH2)(CH3)N)* → Mo* + CH3C(CH2)(CH3)N*", "values": "as above"}, {"step": "CH3C(CH2)(CH3)N* → CH3C(CH2)CH3* + N*", "times": "2", "values": "as above"}, {"step": "CH3C(CH2)CH3* → CH3C(CH2)CH3(g)", "times": "2", "rev-vdW-DF2": [1.43, 1.43, 2.5, 5.1, 6.9], "r²SCAN+rVV10": [1.68, 1.68, -0.2, 2.9, 5.0], "optB88-vdW": [1.44, 1.44, 2.4, 5.0, 6.8], "RPBE": [0.12, 0.12, 13.0, 13.1, 13.1], "log10_prefactor": 17.7}, {"step": "N(CH3)2* → CH3NCH2* + H*", "times": "2", "values": "as above"}, {"step": "CH3NCH2* → CH3NCH* + H*", "times": "2", "values": "as above"}, {"step": "CH3NCH* → CH3NC* + H*", "times": "2", "values": "as above"}, {"step": "CH3NC* → CN* + CH3*", "times": "2", "values": "as above"}, {"step": "CH3* → CH2* + H*", "times": "2", "values": "as above"}, {"step": "CH2* → CH* + H*", "times": "2", "values": "as above"}, {"step": "CH* → C* + H*", "times": "2", "values": "as above"}, {"step": "CN* + H* → HCN*", "times": "2", "rev-vdW-DF2": [0.22, 0.49, 7.1, 8.1, 8.7], "r²SCAN+rVV10": [0.22, 0.46, 7.4, 8.3, 9.0], "optB88-vdW": [0.14, 0.46, 7.4, 8.3, 9.0], "RPBE": [0.16, 0.44, 7.6, 8.5, 9.1], "bonds_at_the_saddle": "C–H 1.55 Å", "log10_prefactor": 12.4}, {"step": "HCN* → HCN(g)", "times": "2", "rev-vdW-DF2": [2.39, 2.39, -8.5, -4.1, -1.0], "r²SCAN+rVV10": [2.56, 2.56, -10.2, -5.5, -2.2], "optB88-vdW": [2.3, 2.3, -7.4, -3.2, -0.3], "RPBE": [1.51, 1.51, 0.9, 3.7, 5.6], "log10_prefactor": 17.0}, {"step": "2 H* → H2*", "times": "6", "rev-vdW-DF2": [0.37, 0.56, 6.6, 7.8, 8.6], "r²SCAN+rVV10": [0.29, 0.45, 7.8, 8.8, 9.4], "optB88-vdW": [0.26, 0.44, 7.8, 8.8, 9.4], "RPBE": [0.26, 0.42, 8.0, 8.9, 9.6], "bonds_at_the_saddle": "H–H 1.35 Å", "log10_prefactor": 12.7}, {"step": "H2* → H2(g)", "times": "6", "rev-vdW-DF2": [0.58, 0.58, 9.6, 10.5, 11.2], "r²SCAN+rVV10": [0.69, 0.69, 8.4, 9.5, 10.3], "optB88-vdW": [0.55, 0.55, 9.9, 10.7, 11.3], "RPBE": [0.33, 0.33, 12.3, 12.7, 13.0], "log10_prefactor": 15.6}, {"step": "Mo* → Mo(s)", "values": "as above"}, {"step": "2 Mo(s) + N* → Mo2N(s)", "times": "1/2", "values": "as above"}]}, "by_thermodynamics": {"about": "Each reactant's most favourable overall reaction by itself or with the film, whatever its rate, among the calculated solids and this network's gases, by rev-vdW-DF2's free energy at 300 °C.", "Mo((CH3)3CN)2(N(CH3)2)2": {"reaction": "27 Mo2N(s) + Mo((CH3)3CN)2(N(CH3)2)2(g) → 12 Mo2C(s) + 31 MoN(s) + 15 H2(g)", "electronic energy, and free energy at 200, 300 and 400 °C with each gas at 1 bar, in eV": {"rev-vdW-DF2": [-6.2, -15.53, -16.76, -17.99], "r²SCAN+rVV10": [-5.77, -15.1, -16.34, -17.57], "optB88-vdW": [-5.97, -15.3, -16.53, -17.77], "RPBE": [-1.0, -10.33, -11.56, -12.79]}, "agreement": "The functionals agree on the sign at 300 °C, where they differ by up to 5.20 eV, or 34% of its mean size."}, "(CH3)2NNH2": {"reaction": "6 Mo2N(s) + (CH3)2NNH2(g) → 2 Mo2C(s) + 8 MoN(s) + 4 H2(g)", "electronic energy, and free energy at 200, 300 and 400 °C with each gas at 1 bar, in eV": {"rev-vdW-DF2": [-3.08, -5.1, -5.33, -5.57], "r²SCAN+rVV10": [-3.04, -5.06, -5.3, -5.54], "optB88-vdW": [-3.21, -5.23, -5.47, -5.71], "RPBE": [-1.44, -3.46, -3.69, -3.93]}, "agreement": "The functionals agree on the sign at 300 °C, where they differ by up to 1.78 eV, or 36% of its mean size."}}, "decomposition_in_the_gas": {"method": "Single points in Gaussian bases in our DFT code, on PBE0-D3(BJ) structures, for the single steps that a search with the learned potential OrbMol-v2 found likeliest. Saddles have transition-state theory's rates, and bonds that break without one a ceiling, from rejoining at every collision. The rates are for 10 Pa of the vapour in 100 Pa of N2, and are forward ones alone, so less is lost where the products rejoin. Surfaces, chains and routes of several steps aren't counted, and can be far faster. Against 5 measured rates of silanes' and aluminium alkyls' eliminations at high pressure, the rates were off by a mean factor of 18.1 in ωB97M-V, 19.8 in PBE0-D3(BJ) and 86.0 in r²SCAN-D4. As free-energy barriers, in ωB97M-V, 8 differences between them of over 0.2 eV (0.68 on average) were 29% off, and 100% had the right sign. So ωB97M-V missed our pass mark (tenfold, with differences under 50% off and 85% right in sign). No transition metal's rate was checked, nor the slowing at low pressure. These rates aren't in the simulation.", "Mo((CH3)3CN)2(N(CH3)2)2": {"fastest_at_400_°C": "Mo((CH3)3CN)2(N(CH3)2)2 → Mo(CH3C(CH3)N)((CH3)3CN)(N(CH3)2)2 + CH3", "log10 of a ceiling on the calculated channels' forward rate per second at 200, 300 and 400 °C": {"ωB97M-V": [-6.4, -2.9, 0.1], "PBE0-D3(BJ)": [-5.2, -2.0, 0.5], "r²SCAN-D4": [-5.2, -1.6, 1.5], "ωB97M(2)": [-6.3, -3.0, -0.6]}}, "(CH3)2NNH2": {"fastest_at_400_°C": "(CH3)2NNH2 → N(CH3)2 + NH2", "log10 of a ceiling on the calculated channels' forward rate per second at 200, 300 and 400 °C": {"ωB97M-V": [-9.6, -4.9, -1.7], "PBE0-D3(BJ)": [-8.5, -4.0, -1.1], "r²SCAN-D4": [-6.3, -2.5, 0.1], "ωB97M(2)": [-10.2, -5.3, -2.0], "CCSD(T)": [-9.4, -4.7, -1.6]}}}}, "simulated_growth": {"about": "Simulated every 25 °C. Growth is the metal's atoms a nm² in the last cycle, and counts from 0.15. It's unlimited, as in chemical vapour deposition, if it's over 30 or if a dose of the precursor by itself still deposits over a quarter as much after 200 to 1,900 s of it, on the shared steps, which lack any traps or routes that this cycle's add. That deposit may then still be changing, by tenfold or more. What one reactant deposits otherwise is named at about that share, and etching is a net loss of the metal. Such rates assume an endless supply of gas. Self-limited growth needn't be saturated, since the cycle may clear the residues that stop a reactant by itself. A window is where growth is self-limited, the metal's share of the deposit is within 9 at.% of the film's, the precursor doesn't go on depositing with its residues, and no foreign solid is named. One is named only if it's favoured at the end of every dose (in unlimited growth, of the precursor's), among the elements and the incomplete set of compounds, nearly all binary, that were calculated. The face also has to hold over one atom a nm² of each of its foreign elements, even if only in whole ligands, so a solid may be favoured within a window too. Of several, the one that gains most for each of its atoms is named, though another may be more stable. Wherever growth passed those tests as self-limited, up to five cycles were also run with the precursor's dose 100 times as long, and likewise with that of any co-reactant with Al or Zn. The precursor's part of a deposit is its metal, and that co-reactant's is all the rest. Unless that part was then under 4.5 atoms a nm², or under 7.5 times the usual growth, whole runs followed with the dose 10 and 100 times as long, and one that swings gives its mean. A rise from one length to the next is steep if each usual dose's length adds over 0.15 atoms a nm², and over a quarter of the usual growth. Growth doesn't count as self-limited where that part passes 45 atoms a nm² (80 for the precursor on a metal, with a co-reactant of Si or B, or with one of Al or Zn where the precursor alone deposits under 0.15) with or after a steep rise, even if it then levels off. Where the hundredfold dose gave under 45, but over 13.5 and over 22.5 times the usual growth, a dose 1,000 times as long was run too, which counts only if its own rise is steep. All those runs start from the clean face, which a longer dose can poison sooner, so a rise can be missed. The amounts are given up to 400 °C, and not for the further runs. All four functionals put every checked deposition from a halide, a carbonyl or RuO4 too far uphill, by about half of its enthalpy's mean size, so a lack of growth, or etching, may be false even where they agree.", "doubt": "On a nitride the model has only some of the states through which a real cycle may run, and the metal has to lose its halogens and organic ligands before it joins the film. That can decide the outcome, so a lack of growth may be false. The precursor's carbon has no sink in the model's main runs, so any that stays shuts the face, and limits the growth by assumption. A lack of deposition by the precursor alone, or a window's upper end, is therefore no sign that it's stable. In the other limit, if its carbon can also become graphite with no barrier, which may be too easy, the precursor alone first goes on depositing at 425 °C in rev-vdW-DF2. Only bare C atoms and chains become graphite, so any other fragments can jam the face, and delay that by over 100 K. Near or below the simulated amounts of C* and N*, DFT's layers rebuild the face or react, so their saturation is unsure, and a real face may go on reacting.", "rev-vdW-DF2": {"outcomes": {"50 to 650 °C": "no growth of Mo2N, with solid C favoured"}, "°C": [100, 150, 200, 250, 300, 350, 400], "Mo in a cycle": [0, 0, 0, 0, 0, 0, 0], "N in a cycle": [0.029, 0, 0, 0, 0, 0, 0], "Mo from the precursor alone, with no sink for its carbon": [0, 0, 0, 0, 0.027, 0, 0], "Mo from the precursor alone, if its residues can form solids, and its carbon graphite, with no barrier": [0, 0, 0, 0, 0, 0.0085, 0.11], "still_changing_in_the_last_cycle": "75, 125 and 250 °C", "C left in broken ligands by its first dose": [8.2, 8.1, 8.1, 8.1, 7.2, 5.0, 5.4], "at_400_°C_where_the_cycles_give_no_growth": {"left_on_each_nm2": {"C*": 7.6, "N*": 7.1, "C2*": 0.32}}}, "r²SCAN+rVV10": {"outcomes": {"50 to 650 °C": "no growth of Mo2N, with solid C favoured"}, "°C": [100, 150, 200, 250, 300, 350, 400], "Mo in a cycle": [0, 0, 0, 0, 0, 0, 0], "N in a cycle": [0, 0.011, 0, 0, 0, 0, 0], "Mo from the precursor alone, with no sink for its carbon": [0, 0, 0, 0, 0, 0.027, 0], "Mo from the precursor alone, if its residues can form solids, and its carbon graphite, with no barrier": [0, 0, 0, 0, 0, 0, 0.018], "still_changing_in_the_last_cycle": "175 °C", "C left in broken ligands by its first dose": [8.2, 8.3, 8.3, 8.3, 8.0, 6.3, 6.2], "at_400_°C_where_the_cycles_give_no_growth": {"left_on_each_nm2": {"N*": 7.3, "C*": 6.7, "CH2CC*": 0.91, "C2*": 0.23}}}, "optB88-vdW": {"outcomes": {"50 to 650 °C": "no growth of Mo2N, with solid C favoured"}, "°C": [100, 150, 200, 250, 300, 350, 400], "Mo in a cycle": [0, 0, 0, 0, 0, 0, 0], "N in a cycle": [0, 0, 0, 0, 0, 0, 0], "Mo from the precursor alone, with no sink for its carbon": [0, 0, 0, 0, 0.015, 0, 0], "Mo from the precursor alone, if its residues can form solids, and its carbon graphite, with no barrier": [0, 0, 0, 0, 0, 0.007, 0.084], "C left in broken ligands by its first dose": [8.1, 8.1, 8.1, 7.9, 6.3, 5.2, 5.5], "at_400_°C_where_the_cycles_give_no_growth": {"left_on_each_nm2": {"N*": 11, "C2*": 4.8, "C*": 1.0}, "most_limiting_step": "C2H2* → C2H2(g), in the dose and purge of (CH3)2NNH2. Its barrier on the bare face is 2.66 eV. Made ten times faster both ways, it raises the growth a few cycles later from 6e-08 to 6.8e-06, the most of 5 tried that pile up no residue. Over the last 20 of 200 more cycles the mean growth is 1.7e-05 with that haste, and 4.7e-08 without."}}, "RPBE": {"outcomes": {"50 to 375 °C": "no growth of Mo2N, with solid Mo2C favoured", "400 to 425 °C": "no growth of Mo2N", "450 to 650 °C": "no growth of Mo2N, with solid Mo2C favoured"}, "°C": [100, 150, 200, 250, 300, 350, 400], "Mo in a cycle": [0, 0, 0, 0, 0, 0, 0], "N in a cycle": [0, 0, 0.005, 0.0071, 0.0081, 0.027, 0], "Mo from the precursor alone, with no sink for its carbon": [0, 0, 0, 0, 0, 0, 0], "Mo from the precursor alone, if its residues can form solids, and its carbon graphite, with no barrier": [0, 0, 0, 0, 0, 0, 0], "still_changing_in_the_last_cycle": "300 and 375 to 450 °C", "C left in broken ligands by its first dose": [0.15, 0.044, 0.017, 0.0078, 0, 0, 0], "at_400_°C_where_the_cycles_give_no_growth": {"left_on_each_nm2": {"N*": 11, "C*": 3.6, "CN*": 0.086}, "most_limiting_step": "None was confirmed. Making NH2* + NH* → NH3* + N* ten times faster both ways raises the growth a few cycles later from 9.6e-05 to 0.00083, the most of 37 tried that pile up no residue, but that gain fades. Over the last 20 of 200 more cycles the mean growth is -6.1e-06 with that haste, and -3.2e-05 without. No other step was followed so long."}}, "rev-vdW-DF2, if every adsorbate crowds every other": {"50 to 425 °C": "no growth of Mo2N, with solid C favoured", "450 to 600 °C": "no growth of Mo2N", "625 to 650 °C": "self-limited growth, off the film's composition"}}, "one_simulated_cycle": {"about": "Cycle 100 of rev-vdW-DF2's simulation at 400 °C, on each nm². Only the largest amounts are given.", "doses": [{"dose": "Mo((CH3)3CN)2(N(CH3)2)2", "gases_given_off_less_taken_up": {}, "left_after_its_purge": {"C*": 7.6, "N*": 7.1, "C2*": 0.32}, "change_in_solids": {}}, {"dose": "(CH3)2NNH2", "gases_given_off_less_taken_up": {"H2(g)": 0.086, "(CH3)2NNH2(g)": -0.049, "CH3NCH2(g)": 0.04, "HCN(g)": 0.017, "N2(g)": 0.01}, "left_after_its_purge": {"C*": 7.6, "N*": 7.1, "C2*": 0.32}, "change_in_solids": {}}], "atoms_still_piling_up_in_each_cycle": {"N": 0.011}}, "simulated_window_up_to_400_°C": {"rev-vdW-DF2": "none", "r²SCAN+rVV10": "none", "optB88-vdW": "none", "RPBE": "none", "agreement": "No functional has one.", "rev-vdW-DF2, if every adsorbate crowds every other": "none", "rev-vdW-DF2, if the steps whose tops weren't found have no barrier": "none"}}